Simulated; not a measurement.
{"formula": "Y2(SeO4)3", "space_group": "R-3c", "property": "electric field gradients and quadrupole couplings", "method": {"name": "r²SCAN", "program": "dft", "known_error": "In our tests on 74 crystals, 83 quadrupole couplings of various elements lay typically 10% from the measured ones, and within 25% four times in five, though small ones can be far off."}, "notes": ["The gradients are for atoms at rest. Vzz is the tensor's principal value of largest size. A coupling is the size of eQVzz/h, for the isotope's tabulated quadrupole moment Q (Stone, IAEA, INDC(NDS)-0833, 2021). A site's number counts its element's sites in the structure's order.", "The remaining notes are on the crystal's structure and ground state.", "The gap in r²SCAN is typically 20 to 30% too narrow, by our tests."], "structure": {"cell": {"a": 9.534, "c": 25.081}, "sites": [["Y", "12c", 0, 0, 0.1453], ["Se", "18e", 0.2834, 0, 0.25], ["O", "36f", 0.0415, 0.2068, 0.1981], ["O", "36f", 0.0302, 0.2062, 0.9046]], "relaxed_in": "r²SCAN", "starting_structure": "a guess, made by putting other elements into another crystal's structure, and relaxing or resizing it with learned potentials"}, "values": {"sites": {"Y": {"Vzz_1e21_V_per_m2": 0.79, "asymmetry": 0.0}, "Se": {"Vzz_1e21_V_per_m2": 1.5, "asymmetry": 0.22}, "O1": {"Vzz_1e21_V_per_m2": 17.3, "asymmetry": 0.01, "Vzz_axis": "towards a neighbouring Se", "isotope": "17O", "quadrupole_coupling_size_MHz": 10.7, "highest_NQR_line_MHz": 3.21}, "O2": {"Vzz_1e21_V_per_m2": 17.4, "asymmetry": 0.02, "Vzz_axis": "towards a neighbouring Se", "isotope": "17O", "quadrupole_coupling_size_MHz": 10.7, "highest_NQR_line_MHz": 3.22}}}, "ground_state": {"method": "r²SCAN", "program": "dft", "energy_above_hull_meV_per_atom": 0, "magnetic_order": "none"}, "notes_on_the_results": {"notes": ["By Löwdin's projections, O1's p orbital along the axis of Vzz holds 1.38 electrons, and the two across it 1.81 each on average; O2's p orbital along the axis of Vzz holds 1.38 electrons, and the two across it 1.81 each on average. These counts move charge from anions to cations, so they compare only between sites with like neighbours, and to about 0.03 electron. In our tests such counts followed large changes of a gradient, but not always those of about 10%."]}, "run_times": {"this_property": ["r²SCAN single point with electric field gradients (34 atoms, 4×4×4 k-mesh): 11 s on 16 vCPUs (AMD EPYC).", "r²SCAN single point (34 atoms, 4×4×4 k-mesh): 19 s on 16 vCPUs (AMD EPYC).", "Together these used 8.0 vCPU-minutes."]}}